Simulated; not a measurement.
{"formula": "HfZrCo2Zn", "space_group": "Imm2", "property": "magnetocrystalline anisotropy and orbital moments", "method": {"name": "r²SCAN with spin–orbit coupling, in the projected form, by second variation, summed by tetrahedra, without the spins' canting", "program": "dft", "known_error": "On 20 ferromagnetic metals in our tests, given their measured structures and orders, it had the measured easy direction for 16 and the anisotropy constant within a factor of two for 10, but another order can reverse its sign. r²SCAN has no unique form for spins that can tilt. On 60 random magnets with small cells, in the DFT code but with smearing, older PAW data and coarser k-meshes, the spin–orbit part in its multicollinear form, which we trust less, differed from the projected form's by a median of 21%, and had the other sign for 6."}, "notes": ["With so heavy an element, second variation can be a third off a self-consistent result.", "The anisotropy is for 0 K, and includes the dipolar energy. We haven't tested the orbital moments against measurements.", "The remaining notes are on the crystal's structure and ground state.", "r²SCAN puts the magnetic metals Cr, Fe and Co too low in energy beside many of their compounds, so one that has been made can seem unstable, most of all where that element is among its competing phases.", "r²SCAN can give a metal moments that are too large, or that the real one lacks, and can choose the wrong order."], "structure": {"cell": {"a": 4.106, "b": 5.122, "c": 7.432}, "sites": [["Hf", "2a", 0, 0, 0], ["Zr", "2a", 0, 0, 0.417], ["Co", "4d", 0, 0.2823, 0.7066], ["Zn", "2b", 0, 0.5, 0.2084]], "relaxed_in": "r²SCAN", "starting_structure": "a calculated one from the Open Quantum Materials Database"}, "values": {"anisotropy_constant_MJ_per_m3": 0.1, "anisotropy_energy_meV_per_magnetic_atom": 0.025, "easy_axis": "c", "hard_axis": "a", "direction_is_clear_of_the_k_point_error": false, "orbital_moments_μB": {"spins along c": {"Hf": -0.007, "Zr": -0.007, "Co": 0.051}, "spins along b": {"Hf": -0.005, "Zr": -0.002, "Co": 0.051}}}, "ground_state": {"method": "r²SCAN", "program": "dft", "energy_above_hull_meV_per_atom": 72, "magnetic_order": "antiferromagnetic"}, "notes_on_the_results": {"notes": ["In the calculated order, spins are parallel out to 4.11 Å, and opposed in all of the Co–Co pairs at 4.26 Å and in none at 4.67 Å. The real crystal's pattern can be another.", "Spin–orbit coupling is added to the collinear state by second variation. In r²SCAN the spin moments within atomic spheres are Zr ±0.05, Co ±0.89 μB.", "The easiest direction comes out as c. Spins along b cost 0.0248 meV per magnetic atom more, and along a, the hardest, 0.1727. The barrier between the first two is K = 0.102 MJ/m³, to within about 0.058 from the k-points and how they are summed. K is too near its error, so which direction is easier isn't settled.", "In meV per magnetic atom, the energy along b less that along c is made of +0.051 from spin–orbit coupling in second variation with smearing, −0.015 from removing the smearing and −0.011 from the dipolar fields between the atoms (without a sample's shape). Half the change in each element's spin–orbit energy is Hf +0.050, Zr −0.005, Co +0.010, Zn −0.007. That splits what two elements cause together equally between them, and would add up to the first part if second order were exact.", "Orbital moments are means over a site's atoms, projected on orthogonalised (Löwdin) atomic orbitals, in second variation, and positive where parallel to the atom's spin.", "The dipolar part is summed over the spin density of the run without spin–orbit coupling. It leaves out each atom's field on itself, taking an atom to be all the points that lie nearest to it. With touching spheres as the atoms, it would be −0.0113 meV per magnetic atom, in place of −0.0106.", "In its projected form, r²SCAN sees the spin density only along the direction that is being tested, so a tilt of the spins away from that direction has no exchange field. Symmetry lets the spins cant when they lie along some of these directions. The projected form leaves out the energy of that canting, which can exceed the whole anisotropy, and reverse its sign.", "The finest k-mesh has 2,048 points. The directions' energies are summed on it by tetrahedra, which have no smearing but converge more slowly with the k-mesh. The density, the spin and orbital moments and the elements' shares have a Gaussian smearing of 0.1 eV. The PAW data and the cutoff, of 561 eV, are the defaults of the DFT code."]}, "run_times": {"this_property": ["r²SCAN single point (10 atoms, 256 k-points, spin-polarised): 23 s on 8 vCPUs (Intel Xeon).", "NumPy and SciPy, dipolar sum over the spin density: 4 s on 8 vCPUs (Intel Xeon).", "r²SCAN single point with force-theorem magnetic anisotropy, continued from the converged state (10 atoms, 256 k-points, 2,048-point k-mesh for the non-self-consistent bands, spin-polarised): 5.5 min on 8 vCPUs (Intel Xeon).", "Together these used 47 vCPU-minutes."]}}